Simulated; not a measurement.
{"formula": "Ni8Zn", "space_group": "I4/mmm", "property": "magnetocrystalline anisotropy and orbital moments", "method": {"name": "r²SCAN with spin–orbit coupling, in the projected form, by second variation, summed by tetrahedra, without the spins' canting", "program": "dft", "known_error": "On 20 ferromagnetic metals in our tests, given their measured structures and orders, it had the measured easy direction for 16 and the anisotropy constant within a factor of two for 10, but another order can reverse its sign. r²SCAN has no unique form for spins that can tilt. On 60 random magnets with small cells, in the DFT code but with smearing, older PAW data and coarser k-meshes, the spin–orbit part in its multicollinear form, which we trust less, differed from the projected form's by a median of 21%, and had the other sign for 6."}, "notes": ["The anisotropy is for 0 K, and includes the dipolar energy. We haven't tested the orbital moments against measurements.", "An element's sites are numbered as they come in the structure.", "The remaining notes are on the crystal's structure and ground state.", "r²SCAN can give a metal moments that are too large, or that the real one lacks, and can choose the wrong order."], "caution": "Some of these results are doubtful; see the notes after them.", "values": {"anisotropy_constant_MJ_per_m3": -0.075, "anisotropy_energy_meV_per_magnetic_atom": -0.0057, "easy_plane_at_right_angles_to": "c", "direction_is_clear_of_the_k_point_error": false, "spin_magnetisation_T": 0.53, "orbital_moments_μB": {"spins along c": {"Ni1": 0.045, "Ni2": 0.043}, "spins along a": {"Ni1": 0.042, "Ni2": 0.045}}}, "structure": {"cell": {"a": 7.424, "c": 3.497}, "sites": [["Ni", "8h", 0.3311, 0.3311, 0], ["Ni", "8i", 0.3354, 0, 0], ["Zn", "2a", 0, 0, 0]], "relaxed_in": "r²SCAN", "starting_structure": "a calculated one from the Alexandria database"}, "ground_state": {"method": "r²SCAN", "program": "dft", "energy_above_hull_meV_per_atom": 22, "magnetic_order": "ferromagnetic"}, "notes_on_the_results": {"notes": ["Spin–orbit coupling is added to the collinear state by second variation. In r²SCAN the spin moments within atomic spheres are Ni1 0.59, Ni2 0.64, Zn −0.04 μB.", "The spins come out lying in the plane at right angles to c. Along c they cost 0.0057 meV per magnetic atom more, so K = −0.075 MJ/m³, to within about 0.039 from the k-points and how they are summed. K is too near its error, so which direction is easier isn't settled.", "In meV per magnetic atom, the energy along a less that along c is made of −0.0044 from spin–orbit coupling in second variation with smearing, −0.0016 from removing the smearing and +0.0003 from the dipolar fields between the atoms (without a sample's shape). Half the change in each element's spin–orbit energy is Ni −0.0041, Zn −0.0003. That splits what two elements cause together equally between them, and would add up to the first part if second order were exact.", "Orbital moments are means over a site's atoms, projected on orthogonalised (Löwdin) atomic orbitals, in second variation, and positive where parallel to the atom's spin.", "The anisotropy field 2|K|/M would be 0.357 T, but no field, magnetic hardness or energy product is given as a value, since K's sign isn't settled.", "The dipolar part is summed over the spin density of the run without spin–orbit coupling. It leaves out each atom's field on itself, taking an atom to be all the points that lie nearest to it.", "In its projected form, r²SCAN sees the spin density only along the direction that is being tested, so a tilt of the spins away from that direction has no exchange field. Symmetry lets the spins cant when they lie along some of these directions. The projected form leaves out the energy of that canting, which can exceed the whole anisotropy, and reverse its sign.", "The finest k-mesh has 3,000 points. The directions' energies are summed on it by tetrahedra, which have no smearing but converge more slowly with the k-mesh. The density, the spin and orbital moments and the elements' shares have a Gaussian smearing of 0.1 eV. The PAW data and the cutoff, of 528 eV, are the defaults of the DFT code."]}, "run_times": {"this_property": ["r²SCAN single point (9 atoms, 375 k-points, spin-polarised): 17 s on 4 vCPUs (Intel Xeon).", "NumPy and SciPy, dipolar sum over the spin density: 4 s on 4 vCPUs (Intel Xeon).", "r²SCAN single point with force-theorem magnetic anisotropy, continued from the converged state (9 atoms, 375 k-points, 3,000-point k-mesh for the non-self-consistent bands, spin-polarised): 2.5 min on 4 vCPUs (Intel Xeon).", "Together these used 11 vCPU-minutes."]}}